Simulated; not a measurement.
{"formula": "UGeO4", "space_group": "I4_1/a", "property": "Bader charges", "method": {"name": "r²SCAN+U (U = 1 eV on uranium), with Bader's analysis of the density", "program": "our DFT code", "known_error": "In our tests on over 100 crystals, our DFT code's and VASP's mean charges of an element differed by 0.01 e in the median, and by about 0.3 e at most, in perchlorates, where our DFT code's match a calculation with all the electrons."}, "notes": ["A Bader charge is not an oxidation state: in a salt it's usually smaller, and in an alloy it also counts how the atoms share the space.", "Our own script averages the atoms' charges, and gives any maximum of the density on a bond between two like atoms of a non-metal or metalloid to those atoms.", "The values leave out spin–orbit coupling.", "The remaining notes are on the crystal's structure and ground state.", "The ground state's moments on uranium are the spins alone, without the orbital moments that spin–orbit coupling brings. The real moments on uranium, and their order, may be quite different, or they may vanish.", "In our tests on UO₂, CeO₂ and CeF₃, the gap in r²SCAN+U was about 1 to 3 eV too narrow (against the measured gaps in Chen and Kaltsoyannis, J. Phys. Chem. C 126, 11426, 2022; Lukens et al., Chemical Science, 2023; and Itoh et al., Journal of Luminescence, 2009).", "With spin–orbit coupling a gap in r²SCAN+U is usually too narrow, so it needn't be nearer the real one than the gap without.", "r²SCAN+U can choose the wrong magnetic order, or give one to a crystal that really has none."], "caution": "The crystal's structure or ground state is in some doubt; see the notes after the results.", "values": {"mean_charges_e": {"U": 2.74, "Ge": 2.49, "O": -1.31}, "mean_basin_volumes_Å3": {"U": 15.8, "Ge": 7.2, "O": 12.6}}, "structure": {"origin_choice": 2, "cell": {"a": 5.095, "c": 11.318}, "sites": [["U", "4a", 0, 0.25, 0.125], ["Ge", "4b", 0, 0.25, 0.625], ["O", "16f", 0.157, 0.0057, 0.2962]], "relaxed_in": "r²SCAN+U (U = 1 eV on uranium)", "starting_structure": "a calculated one from the Materials Project"}, "ground_state": {"method": "r²SCAN+U", "program": "our DFT code", "energy_above_hull_meV_per_atom": 9, "magnetic_order": "antiferromagnetic"}, "notes_on_the_results": {"notes": ["The remaining notes are on the crystal's structure and ground state.", "An order of the f orbitals strains the crystal by up to 0.5% and shifts atoms by up to 0.04 Å, which is averaged out in the structure that is given."]}, "run_times": {"this_property": ["Our DFT code, r²SCAN+U single point with Bader charges (24 atoms, 128 k-points, spin-polarised): 1.8 min on 16 vCPUs (AMD EPYC)."]}}